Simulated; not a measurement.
{"formula": "Sc4Ni2RhZn", "space_group": "R-3m", "property": "optical response and colour of a metal", "method": {"name": "r²SCAN", "program": "dft", "known_error": "In our tests on 21 metals, its reflectance near 633 nm missed the measured one by 4 percentage points in the median, but by 19 to 28 in copper, TiN and AuAl₂, and in an earlier test by 38 in VN."}, "notes": ["The spectrum is that of independent particles, without local fields or spin–orbit coupling. The free electrons' damping isn't calculated, but taken as 0.1 eV. The transitions between bands are smeared by 0.1 eV, and their lifetimes, which would smooth peaks and dips, are left out.", "A reflectance is a flat surface's at normal incidence, and the colour is that of its mirror reflection in daylight. They and ε are means over polarisations. The film is free-standing and has that mean ε, and the sunlight is AM1.5G. The sphere is far smaller than the wavelength, and a value for a range is a mean over photon energy. The dip is the lowest clear local minimum from 390 to 750 nm, and its place is only rough.", "The lowest plasmon is taken as the first energy at which ε₁ rises through zero with an ε₂ under 2, or under 5 if that zero is sharp. The strongest peak of energy loss can lie far higher. Over 8 eV ε₁ often grazes zero, so the plasmon can be many eV wide, and another zero could have counted. Its energy hasn't been tested against measurement."], "structure": {"cell": {"a": 4.537, "c": 22.314}, "sites": [["Sc", "6c", 0, 0, 0.1226], ["Sc", "6c", 0, 0, 0.3732], ["Ni", "6c", 0, 0, 0.2505], ["Rh", "3a", 0, 0, 0], ["Zn", "3b", 0, 0, 0.5]], "relaxed_in": "r²SCAN", "starting_structure": "a calculated one from the Alexandria database"}, "values": {"unscreened_plasma_energy_of_free_electrons_eV": 4.71, "polarisation_of_plasmon_and_onset": "none, as they are those of the mean ε", "lowest_plasmon_eV": 13.38, "interband_onset_eV": null, "reflectance_percent": {"450 nm": 36, "550 nm": 37, "633 nm": 43, "650 nm": 45}, "permittivity_at_633_nm": {"ε1": -1.2, "ε2": 8.6}, "dip_in_reflectance": {"wavelength_nm": 420, "reflectance_percent": 34}, "interband_ε2": {"0.5 eV": 79, "0.75 eV": 38, "1 eV": 18, "1.25 eV": 11, "1.5 eV": 11, "2 eV": 8.3, "3 eV": 8.9, "5 eV": 8.8}, "plasmonic_quality_−ε1/ε2_at_633_nm": 0.14, "colour_CIELAB": {"L*": 68, "a*": 2, "b*": 2, "C*": 3}, "sunlight_absorbed_by_an_opaque_piece_percent": 42, "daylight_through_a_10_nm_film_percent": 43, "width_of_hyperbolic_range_eV": 0.0, "absorption_of_a_small_sphere_in_water_um2_per_um3": {"400 to 700 nm": 21, "700 to 1350 nm": 8.5}, "mean_interband_ε2_from_800_to_2500_nm": 26}, "ground_state": {"method": "r²SCAN", "program": "dft", "energy_above_hull_meV_per_atom": 17, "magnetic_order": "none"}, "notes_on_the_results": {"notes": ["The free electrons' plasma energy is 4.71 eV (4.7 across c and 4.8 along c). The mean ε₁ first rises through zero at 2.05 eV, but with an ε₂ of 8.6 that is too damped to count as a plasmon. The lowest zero that is sharp, or has little loss, is the plasmon at 13.38 eV.", "Up to 8 eV, the mean ε₂ of the transitions between bands has a local peak of 15 at 3.7 eV. It is already over 1 at 0.3 eV, the lowest energy that is looked at, so no onset is given. A clear window, in which it stays under 1 just above the plasmon, is looked for only where the plasmon lies under 5 eV.", "At 633 nm, depending on the polarisation, it reflects 41% across c and 47% along c, a contrast of 6 points.", "Between 0.5 and 5 eV, a small sphere of it in water absorbs with its most prominent peak at 2.76 eV, where its cross-section for each volume is 23 μm² per μm³ and ε is 2.3 + 9.0i for the polarisation that absorbs most. By 5 eV that cross-section has risen further, to 59. The sphere's plasmon needs ε₁ near −3.5 and a small ε₂.", "From 2.02 eV to 2.10 eV, ε₁ is negative for one polarisation and positive for another, and that is the widest of several such stretches. But to count as hyperbolic it has to be larger in size than ε₂ in both, and no such range is 0.05 eV wide. Within that stretch it comes nearest at 2.06 eV, where ε is 0.53 + 8.4i across c and −0.56 + 9.2i along c."]}, "run_times": {"this_property": ["r²SCAN single point with independent-particle optics (8 atoms, 500 k-points, 131 bands, k·p interpolation between the k-points): 79 s on 4 vCPUs (AMD EPYC)."]}}